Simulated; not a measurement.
{"formula": "SiAs2Te4", "space_group": "R-3m", "property": "lattice thermal conductivity", "of": {"temperature_K": 300}, "method": {"name": "the phonons' Boltzmann equation by relaxation times, with three-phonon and isotope scattering but none by electrons, and wave-like tunnelling between branches, on forces from r²SCAN+rVV10", "program": "The DFT code and phono3py 4.13, with our own scripts for the force constants", "known_error": "In our tests near 300 K, some in PBEsol, crystals that were too anharmonic for this method or had imaginary modes came out at 0.3 to 4 times the measured value."}, "notes": ["The crystal is taken as perfectly ordered, and any mixing of its elements on one kind of site, as in a solid solution, would usually lower the conductivity, and greatly if their masses differ widely.", "An element's sites are numbered in the order in which the structure lists them.", "The supercells' electrons are smeared by 0.2 eV, which weakens any anomaly that comes from the Fermi surface.", "The values leave out spin–orbit coupling."], "caution": "Some of these results are doubtful; see the notes after them.", "values": {"conductivity_W_per_m_K": null}, "structure": {"cell": {"a": 4.058, "c": 39.458}, "sites": [["Si", "3a", 0, 0, 0], ["As", "6c", 0, 0, 0.4227], ["Te", "6c", 0, 0, 0.1294], ["Te", "6c", 0, 0, 0.2918]], "relaxed_in": "r²SCAN+rVV10", "starting_structure": "a calculated one from the Alexandria database"}, "ground_state": {"method": "r²SCAN+rVV10", "program": "dft", "energy_above_hull_meV_per_atom": 113, "magnetic_order": "none"}, "notes_on_the_results": {"notes": ["The conductivity isn't settled, since the fitted force constants give imaginary phonons, among them one of 61i cm⁻¹ at Γ, moving the atoms mostly perpendicular to c, with 63% of its kinetic energy on As, 26% on Te (13% on Te2 and 13% on Te1) and 11% on Si. That may be the fit's error or a real instability.", "With the imaginary modes simply left out, phono3py gives 0.75 W/(m K) at 300 K, as a mean over directions, with principal values from 0.43 to 0.91. That is by relaxation times and tunnelling, and without four-phonon scattering. It may be far off, and counts as no value. In our test in DFT, five real crystals with modes of up to 110i cm⁻¹ came out at 0.3 to 1.9 times their measured conductivities.", "In r²SCAN+rVV10 the crystal has no gap, or one of under 0.1 eV. Heat that electrons carry, which is most of a good metal's, is left out, and so is their scattering of phonons. In our test, InAs, InSb and black phosphorus, whose calculated gaps are under 0.1 eV, came within 13% of their measured conductivities. Cu, TiC and θ-TaN came within 15% of the lattice's part in published calculations that have that scattering, but W was 4 times as high. Al was about 2 to 3.5 times as high as published even without it. TiN, HfN, TaC and NbC, which were checked for their high values, were 4 to 9 times as high as published lattice parts.", "Its harmonic spectrum, by frozen waves, leaves it unsettled whether any mode is imaginary. The lowest came out at 84i cm⁻¹ at Γ. This metal's bands cross so steeply that the k-mesh of its ground state shows a gap. In our test on such a metal, KMo₃Se₃, a strongly imaginary mode vanished with three times the k-points along its chains.", "The remaining notes are on the crystal's structure and ground state.", "The ground state's bands, in r²SCAN+rVV10, touch or overlap only slightly, and that functional can close a real gap."]}, "run_times": {"this_property": ["Drawing of randomly displaced supercells: 1 s on 4 vCPUs (AMD EPYC).", "r²SCAN+rVV10 single point, 118 runs: from 11 s (21 atoms, 32 k-points) to 62 s (35 atoms, 54 k-points) on 16 vCPUs (AMD EPYC), summing to 79 min.", "phono3py, harmonic phonons, after a fit of force constants to given forces (7 atoms, 1,521 q-points): 31 s on 16 vCPUs (AMD EPYC).", "phono3py, phonon Boltzmann transport by relaxation times with three-phonon scattering, after a fit of force constants to given forces (7 atoms, 1,521 q-points): 1.9 min on 16 vCPUs (AMD EPYC).", "Together these used 22 vCPU-hours."]}}